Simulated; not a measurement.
{"title": "an adsorbed IrF₂ taking F from the terrace, and leaving as IrF₃, on Ir(111) with 4 F on the cell's terrace", "sort": "a metal adatom's uptake of a ligand, and its desorption", "process": "chemical etching, by neutral molecules or atoms in a vacuum, with no ions, light or solvent", "equation": "*IrF₂ + *F → IrF₃(g)", "notation": "A star marks an atom or group that is bound to the metal, and (g) one molecule in the gas. The adatom is written with every ligand that touches it, whether or not that also touches the terrace.", "surface": "Ir(111), with one Ir adatom as *IrF₂, and 4 further F on the terrace in each cell (3.9 per nm²). A learned potential relaxed 240 arrangements, and DFT 3 of the lowest that have just those ligands on the adatom, a further F near it and a whole terrace. The lowest that kept those ligands and the terrace in DFT began the search for paths. But the energies count from a form that r²SCAN+rVV10 puts about 0.19 eV lower. It came from a later check, which compared the minima that DFT had already met with any new ones that a learned potential proposed and DFT relaxed, with the further F at any distance. Another may be lower still.", "series": [{"series": "A metal's adatom takes a ligand from the terrace and desorbs (the element that it takes: F; the atoms of that element that it already has: 2; its other ligands, which are O atoms: 0; the atoms of that element on the cell's terrace: 4)", "what_changes": "the metal and its face", "here": "Ir on Ir(111)"}, {"series": "A metal's adatom takes a ligand from the terrace and desorbs (the metal and its face: Ir on Ir(111); the atoms of that element that it already has: 2; its other ligands, which are O atoms: 0; the atoms of that element on the cell's terrace: 4)", "what_changes": "the element that it takes", "here": "F"}, {"series": "A metal's adatom takes a ligand from the terrace and desorbs (the metal and its face: Ir on Ir(111); the element that it takes: F; its other ligands, which are O atoms: 0; the atoms of that element on the cell's terrace: 4)", "what_changes": "the atoms of that element that it already has", "here": 2}, {"series": "A metal's adatom takes a ligand from the terrace and desorbs (the metal and its face: Ir on Ir(111); the element that it takes: F; the atoms of that element that it already has: 2; its other ligands, which are O atoms: 0)", "what_changes": "the atoms of that element on the cell's terrace", "here": 4}], "method": {"slab": "The slab was cut from the bulk crystal, with 4 atomic layers. The lowest 2 are held at the bulk's places. For this record DFT relaxed all but the 32 held atoms of the slab's 71 (Ir₆₅F₆), in a periodic cell of 10.84 by 10.84 Å at 120° (1.02 nm²) that is 22.5 Å high.", "dft": "Plane-wave PAW DFT, with a cutoff of 570 eV (around which the plane waves fade out), a 3×3 mesh of k-points shifted from Γ by 0.5 and 0.5 of a step, Gaussian smearing of 0.2 eV and a dipole correction. Each gas is one molecule in a box, at the same cutoff. Structures were converged on r²SCAN+rVV10's own forces, to 0.03 eV/Å unless a doubt says otherwise, by our optimiser, in which a learned potential only chooses the next point. Each energy is then a single point with a search for lower electronic states, magnetic ones included. The values in rev-vdW-DF2 and RPBE are such single points on r²SCAN+rVV10's structures, and not those methods' own minima or saddles. RPBE has no dispersion term, so can put a state that dispersion binds, as it does a large adsorbed molecule, far too high.", "search": "Paths were searched with the potential PET-MAD (PET-MAD-S 1.6, learned from r²SCAN without spin), with D3(BJ) added. From 4 choices of reacting atoms it relaxed 390 poses with the bonds half made, tried to climb from 44 of them to saddles, and drove the bonds from 40 other starts, and found 52 paths, repeats included. The choices were of these sorts: with F pulled along the terrace; with F pulled off the terrace. 6 of the lowest paths were then tried in DFT. The record gives the lowest, preferring those without side reactions. Each saddle has a negative curvature in DFT, and was followed down on both sides. A lower path, or another reaction altogether, may exist. Beside those counts, a second search from 58 new starts, with another learned potential, offered DFT three further paths. The path leaves out a move of over 1 Å on the terrace. So a learned potential tried 255 hops, turns and uptakes, in search of a whole route, with any minima that the terrace's symmetry or an exchange of like atoms relates taken as one. DFT sized 1 route, by a few steps of relaxation at new minima, and across the proposed modes of new saddles.", "zero_point_terms": "They are harmonic, from the vibrations of 8 atoms at and around the reacting bonds, with all the others held.", "warnings": "The optimiser's points go through the program's interface for dynamics, which can warn of a trajectory's energy whenever the search jumps to an unrelated structure. A real change of electronic state at a given structure shows against its single point, and is then listed as a doubt."}, "known_errors": ["This sort of step hasn't been checked against measurements. In a related check of 14 measured bonds of H, O, Cl and I atoms to metals, r²SCAN+rVV10 overbound by a mean 12% (28% in the four with a halogen), where RPBE erred by 5%.", "In 25 such steps whose site and path were searched again, from other seeds and harder, the barrier moved by a mean 0.09 eV (16%). It fell by 0.1 to 0.2 eV in four, and rose by 0.1 to 0.5 eV in six. ", "Energies are electronic ones, extrapolated to no smearing, with no zero-point, thermal or entropy terms and no spin–orbit coupling. They hold for this slab and coverage, and the slab's size wasn't varied for this case.", "The adatom stands for one that a step edge, an ion or earlier etching has supplied, and the cost of making it isn't included. Real metals often etch through a thicker reacted layer, or as dimers and trimers, which weren't calculated.", "In tests on other adsorbates, a slab of six planes bound them more strongly than this one, by a mean 0.11 eV in r²SCAN+rVV10 (5% for CO)."], "doubts": ["The leaving molecule has an open shell, for which semilocal DFT without spin–orbit coupling is less sure. That bears only on the energies to the gas.", "Some of these results are doubtful; see the notes after them."], "reacting_bonds": {"mechanism_searched": "The adatom binds one more F, which may also stay bound to the terrace. The path ends at the adsorbed IrF₃, if that has a minimum, and the desorption is then given only as an energy.", "bonds_to_form": ["Ir65–F68"]}, "outcome": "One saddle was found on the path. The step's largest rise is from the path's end to the products apart. The barrier's saddle is that of the approach across the terrace, with the new bond's atoms still 3.0 Å apart. The barrier counts from before a move of 2.6 Å to the path's start, whose own saddle wasn't located. At the path's end the new ligand is on 1 terrace atom.", "values": [{"quantity": "barrier", "definition": "The energy of the saddle less that of the surface before the step. The path itself starts 0.16 eV above the latter, and no saddle between those two was converged.", "eV": {"r²SCAN+rVV10": 0.34, "rev-vdW-DF2": 0.16}, "zero_point_term_to_add_eV": {"r²SCAN+rVV10": -0.03}}, {"quantity": "reverse barrier", "definition": "The energy of the saddle less that of the path's end.", "eV": {"r²SCAN+rVV10": 0.75, "rev-vdW-DF2": 0.59, "RPBE": 0.4}, "agreement": "The slab's 2 methods with dispersion span 0.16 eV, or 21% of r²SCAN+rVV10's value.", "zero_point_term_to_add_eV": {"r²SCAN+rVV10": -0.03}}, {"quantity": "largest rise", "definition": "Each method's own largest rise from one state to a later one, between the reactants and the products, among the states that it calculated. In r²SCAN+rVV10 it's from the path's end to the products apart.", "eV": {"r²SCAN+rVV10": 4.24, "rev-vdW-DF2": 3.91, "RPBE": 2.59}, "agreement": "The slab's 2 methods with dispersion span 0.33 eV, or 8% of r²SCAN+rVV10's value.", "zero_point_term_to_add_eV": {"r²SCAN+rVV10": -0.04}}, {"quantity": "reaction energy", "definition": "The energy of the products apart less that of the surface before the step. It's negative where the step releases energy. The surface after is the lowest of 3 relaxed forms.", "eV": {"r²SCAN+rVV10": 3.83, "rev-vdW-DF2": 3.48}, "zero_point_term_to_add_eV": {"r²SCAN+rVV10": -0.04}}, {"quantity": "reaction energy before anything leaves", "definition": "The energy of the path's end less that of the surface before the step. The path's end may not be the adsorbed product's lowest form.", "eV": {"r²SCAN+rVV10": -0.41, "rev-vdW-DF2": -0.43}, "zero_point_term_to_add_eV": {"r²SCAN+rVV10": 0.0}}, {"quantity": "desorption energy of what leaves", "definition": "The energy of the products apart less that of the path's end. It includes the surface's relaxation afterwards, and no barrier to it was searched for. The path's end may not be the adsorbed product's lowest form.", "eV": {"r²SCAN+rVV10": 4.24, "rev-vdW-DF2": 3.91, "RPBE": 2.59}, "agreement": "The slab's 2 methods with dispersion agree on the sign, and span 0.33 eV, or 8% of r²SCAN+rVV10's value. RPBE, without dispersion, has the same sign as r²SCAN+rVV10.", "zero_point_term_to_add_eV": {"r²SCAN+rVV10": -0.04}}, {"quantity": "reaction energy to the lowest adsorbed product found", "definition": "The energy of the lowest adsorbed product found, less that of the surface before the step. It came from a later check, which compared the minima that DFT had already met with any new ones that a learned potential proposed and DFT relaxed. No path to it is given. In it the adatom is on 3 terrace atoms, and has F at 1.87 Å (clear of the terrace), F at 1.99 Å (on 1 terrace atom) and F at 2.01 Å (on 1 terrace atom).", "eV": {"r²SCAN+rVV10": -0.58, "rev-vdW-DF2": -0.57, "RPBE": -0.7}, "agreement": "The slab's 2 methods with dispersion agree on the sign, and span 0.01 eV, or 2% of r²SCAN+rVV10's value. RPBE, without dispersion, has the same sign as r²SCAN+rVV10."}, {"quantity": "desorption energy from the lowest adsorbed product found", "definition": "The energy of the products apart less that of this adsorbed product. No barrier to it was searched for.", "eV": {"r²SCAN+rVV10": 4.41, "rev-vdW-DF2": 4.05, "RPBE": 2.65}, "agreement": "The slab's 2 methods with dispersion agree on the sign, and span 0.36 eV, or 8% of r²SCAN+rVV10's value. RPBE, without dispersion, has the same sign as r²SCAN+rVV10."}], "rate_constants": {"about": "log₁₀ of rates in s⁻¹ over one saddle at one site, by harmonic transition-state theory. Each takes its method's energies, and r²SCAN+rVV10's quantum vibrations of the atoms that the zero-point terms cover, with those under 50 cm⁻¹ raised to that. The spread is that of the methods with dispersion. It isn't the whole error, since tunnelling, other paths, anharmonic motion and the other atoms' entropy are left out. None is given where a barrier is too low for the theory, or from a molecule that the method binds by under 3kT. They haven't been checked against measurements, and aren't rates of growth or etching.", "tables": [{"of": "From the surface before the step over the saddle. The products lie above this saddle, so the whole step can be far slower.", "rates": [{"celsius": 25, "log10_per_second": {"r²SCAN+rVV10": 8.2, "rev-vdW-DF2": 11.3, "RPBE": null}, "spread_in_decades": 3.1}, {"celsius": 250, "log10_per_second": {"r²SCAN+rVV10": 10.7, "rev-vdW-DF2": null, "RPBE": null}}, {"celsius": 600, "log10_per_second": {"r²SCAN+rVV10": 12.0, "rev-vdW-DF2": null, "RPBE": null}}]}, {"of": "Backwards from the path's end over the saddle.", "rates": [{"celsius": 25, "log10_per_second": {"r²SCAN+rVV10": 0.9, "rev-vdW-DF2": 3.6, "RPBE": 6.7}, "spread_in_decades": 2.7}, {"celsius": 250, "log10_per_second": {"r²SCAN+rVV10": 6.3, "rev-vdW-DF2": 7.8, "RPBE": 9.7}, "spread_in_decades": 1.5}, {"celsius": 600, "log10_per_second": {"r²SCAN+rVV10": 9.2, "rev-vdW-DF2": 10.1, "RPBE": 11.2}, "spread_in_decades": 0.9}]}]}, "notes": ["In the surface after the step the other adsorbed F atoms are in the lowest arrangement that was relaxed for this record, so the energies to the gas include their rearranging.", "The first search's path had its top at +0.34 eV from the surface before the step in r²SCAN+rVV10, and a saddle at which none of the step's bonds was clearly changing. So the search was repeated from another seed. That gave a path whose saddles and end reach +0.34 eV, and whose reaction energy, with any further reactions, is +3.83 eV. It was less sound or not clearly better, so this record gives the first. The first's reaction energy is +3.83 eV.", "In rev-vdW-DF2 the atoms' moments differ much from r²SCAN+rVV10's in the saddle."], "states": {"about": "All of these are r²SCAN+rVV10's, unless a key names another method. An atom's number is its place in the cell, and a bonded neighbour is any atom within about 1.3 times the sum of the covalent radii, which at a saddle can be a mere contact. Energies count from the surface before the step, with any arriving gas far away. An imaginary wavenumber is from DFT's curvature along a direction that the optimiser's model gave, so its size is a lower limit. Atoms' moments are Hirshfeld's. Where a molecule has no bound empty level, its LUMO is a state of its box. A d band's centre is taken from 10 eV below the Fermi level to 5 eV above. The dipole is the whole cell's, and is positive where its positive end is on top.", "in_order": [{"state": "the surface before the step", "is": "a minimum", "energy_eV": 0.0, "lengths_Å": {"Ir65–F68": 3.58}, "bonded_neighbours_Å": {"Ir65": "F67 1.98, F66 1.99, Ir49 2.47, Ir61 2.48", "F68": "Ir60 1.93"}, "bader_charges_e": {"Ir65": 0.72, "F68": -0.56}, "work_function_eV": 6.38, "d_band_centres_from_the_fermi_level_eV": {"Ir65": -1.58}, "dipole_e_Å": -0.41}, {"state": "the path's start", "is": "a minimum", "energy_eV": 0.16, "lengths_Å": {"Ir65–F68": 3.41}, "other_bonds_since_the_reactants": "Ir58–F70 and Ir64–Ir65 formed, and Ir50–F66, Ir62–F70 and Ir64–F67 parted"}, {"state": "the saddle", "is": "a saddle", "energy_eV": 0.34, "lengths_Å": {"Ir65–F68": 3.02}, "imaginary_wavenumber_per_cm": 71, "bonded_neighbours_Å": {"Ir65": "F66 1.87, F67 1.89, Ir64 2.42, Ir61 2.50, Ir49 2.61", "F68": "Ir60 1.93"}, "bader_charges_e": {"Ir65": 0.98, "F68": -0.56}, "moments_muB": {"cell": 0.92, "F68": 0.0}, "work_function_eV": 7.34, "dipole_e_Å": -0.95, "other_bonds_since_the_reactants": "Ir58–F70 and Ir64–Ir65 formed, and Ir50–F66, Ir62–F70 and Ir64–F67 parted"}, {"state": "the path's end", "is": "a minimum", "energy_eV": -0.41, "lengths_Å": {"Ir65–F68": 1.99}, "bonded_neighbours_Å": {"Ir65": "F66 1.87, F68 1.99, F67 2.00, Ir61 2.47, Ir64 2.47", "F68": "Ir65 1.99, Ir60 2.14"}, "bader_charges_e": {"Ir65": 1.12, "F68": -0.58}, "moments_muB": {"cell": 0.67, "Ir65": 0.38, "F68": 0.01}, "work_function_eV": 7.05, "dipole_e_Å": -0.79, "other_bonds_since_the_reactants": "Ir49–F67, Ir58–F70 and Ir64–Ir65 formed, and Ir49–Ir65, Ir50–F66, Ir62–F70 and Ir64–F67 parted"}, {"state": "the surface after the step", "is": "a minimum", "work_function_eV": 6.55, "dipole_e_Å": -0.5}, {"state": "the leaving gas", "is": "a molecule of IrF₃", "lengths_Å": {"Ir65–F68": 1.84}, "bonded_neighbours_Å": {"Ir65": "F66 1.84, F68 1.84, F67 1.84", "F68": "Ir65 1.84"}, "bader_charges_e": {"Ir65": 1.56, "F68": -0.54}, "moments_muB": {"molecule": 2.0, "Ir65": 1.44}, "homo_lumo_gap_eV": {"r²SCAN+rVV10": 1.64}}]}, "structures": {"about": "Positions in Å of the reacting groups and the atoms that hold them, with the vacuum along +z. The minima and saddles are r²SCAN+rVV10's. The slab is periodic in its plane, so two bonded atoms may be printed a cell apart.", "the path's start": "Ir49 0.00 6.30 12.61; Ir60 -4.09 3.92 12.62; Ir61 -2.70 6.28 12.64; Ir64 -1.39 3.87 12.63; Ir65 -0.95 5.25 14.55; F66 -2.07 6.04 15.81; F67 0.03 4.60 16.02; F68 -4.10 3.95 14.54", "the saddle": "Ir49 -0.01 6.26 12.60; Ir60 -4.09 3.92 12.61; Ir61 -2.72 6.32 12.66; Ir64 -1.32 3.89 12.67; Ir65 -1.44 5.36 14.59; F66 -2.43 5.41 16.18; F67 0.08 5.69 15.66; F68 -4.10 3.92 14.54", "the path's end": "Ir49 0.02 6.26 12.59; Ir60 -4.09 3.92 12.60; Ir61 -2.72 6.32 12.64; Ir64 -1.31 3.88 12.64; Ir65 -2.04 5.08 14.67; F66 -1.99 5.10 16.54; F67 -0.31 6.09 14.69; F68 -3.77 4.09 14.71"}, "notes_on_the_results": {"doubts": ["By the path's start, Ir58–F70 formed, and Ir62–F70 parted too. The equation doesn't show that, and the energies include it.", "At the saddle none of the step's own bonds is clearly forming or breaking: each is either well beyond a bond's length or little changed by the unstable mode, in which F66 moves most. So it's either a very loose saddle or that of another motion on the way, such as a group's turning. Values that rest on it are this path's, and a better path may lie lower.", "The relaxation of the leaving gas ran out of steps, with a largest force of 0.08 eV/Å."]}, "run_times": ["search for an adatom's site with the learned potential PET-MAD and D3(BJ), 2 runs (71 atoms): 408 to 915 s each on 16 vCPUs (AMD EPYC, Intel Xeon).", "r²SCAN+rVV10 relaxation, with the learned potential PET-MAD choosing the steps, 14 runs (67 to 71 atoms): 161 to 2,260 s each on 16 vCPUs (AMD EPYC, AMD EPYC 9755, Intel Xeon, Intel Xeon 6975P-C).", "r²SCAN+rVV10 single point, with a search for lower electronic states, 25 runs (67 to 71 atoms): 692 to 3,179 s each on 16 vCPUs (AMD EPYC, AMD EPYC 9755, Intel Xeon, Intel Xeon 6975P-C).", "r²SCAN+rVV10 relaxations of a molecule in the DFT code, from several shapes and spins (4 atoms): 1,456 s on 8 vCPUs (AMD EPYC).", "starts for a second search with the learned potential PET-MAD and D3(BJ), 3 runs (71 atoms): 221 to 351 s each on 8 vCPUs (AMD EPYC, Intel Xeon).", "searches for saddles and their ends with a learned potential, and not DFT, 8 runs (71 atoms): 74 to 105 s each on one shared H100.", "single points on a second search's paths with the learned potential PET-MAD and D3(BJ), 3 runs (71 atoms): 61 to 117 s each on 4 vCPUs (AMD EPYC, Intel Xeon).", "search for the step's paths with the learned potential PET-MAD and D3(BJ), 3 runs (71 atoms): 1,346 to 1,605 s each on 16 vCPUs (AMD EPYC, Intel Xeon).", "r²SCAN+rVV10 search for saddles and their ends in the DFT code, with the learned potential PET-MAD choosing the steps, 4 runs (71 atoms): 12,879 to 32,986 s each on 16 vCPUs (AMD EPYC, Intel Xeon 6975P-C).", "relaxations with the learned potential PET-MAD and D3(BJ) (67 atoms): 308 s on 8 vCPUs (AMD EPYC).", "r²SCAN+rVV10 relaxation of a molecule in the DFT code, with the learned potential PET-MAD choosing the steps, 4 runs (4 atoms): 130 to 293 s each on 8 vCPUs (AMD EPYC, AMD EPYC 9755, Intel Xeon).", "r²SCAN+rVV10 single point of a molecule in the DFT code, with a search for lower electronic states, 3 runs (4 atoms): 26 to 242 s each on 8 vCPUs (AMD EPYC, AMD EPYC 9755, Intel Xeon).", "rev-vdW-DF2 single point of a molecule in the DFT code, with a search for lower electronic states (4 atoms): 33 s on 8 vCPUs (AMD EPYC).", "RPBE single point of a molecule in the DFT code, with a search for lower electronic states (4 atoms): 19 s on 8 vCPUs (AMD EPYC).", "rev-vdW-DF2 single point, with a search for lower electronic states, 2 runs (71 atoms): 416 to 613 s each on 16 vCPUs (AMD EPYC 9755, Intel Xeon 6975P-C).", "RPBE single point, with a search for lower electronic states, 2 runs (71 atoms): 487 to 565 s each on 16 vCPUs (AMD EPYC 9755, Intel Xeon 6975P-C).", "rev-vdW-DF2 single points on 3 structures in the DFT code, with a search for lower electronic states, 2 runs (71 atoms): 920 to 1,454 s each on 16 vCPUs (AMD EPYC, AMD EPYC 9755).", "RPBE single points on 3 structures in the DFT code, with a search for lower electronic states, 2 runs (71 atoms): 1,110 to 1,920 s each on 16 vCPUs (AMD EPYC, AMD EPYC 9755).", "r²SCAN+rVV10 force constants by finite differences in the DFT code, 7 runs (67 to 71 atoms): 1,355 to 6,696 s each on 16 vCPUs (AMD EPYC, AMD EPYC 9755, Intel Xeon, Intel Xeon 6975P-C).", "r²SCAN+rVV10 force constants by finite differences in the DFT code (4 atoms): 244 s on 8 vCPUs (AMD EPYC).", "relaxations with a learned potential, and not DFT (71 atoms): 1 s on one shared H100.", "r²SCAN+rVV10 rough relaxation of a proposed saddle across its mode in the DFT code, with the learned potential PET-MAD choosing the steps, 7 runs (71 atoms): 875 to 2,312 s each on 16 vCPUs (AMD EPYC 9755, Intel Xeon 6975P-C).", "r²SCAN+rVV10 rough relaxation of a proposed minimum in the DFT code, with the learned potential PET-MAD choosing the steps, 6 runs (71 atoms): 996 to 2,185 s each on 16 vCPUs (AMD EPYC 9755)."]}